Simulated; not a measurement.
{"title": "Selective deposition: the packing of a layer of SiMe₃(NMe₂) [(dimethylamino)trimethylsilane] on α-cristobalite SiO₂(101) with 4.9 single silanols per nm²", "series": [{"series": "Selective deposition: a layer of SiMe₃(NMe₂) [(dimethylamino)trimethylsilane] on each surface", "what_changes": "the surface"}, {"series": "Selective deposition: a layer of each inhibitor on α-cristobalite SiO₂(101) with 4.9 single silanols per nm²", "what_changes": "the inhibitor"}], "layer": "a layer of SiC₃H₉ from SiMe₃(NMe₂), held by Si–O bonds, in place of some of the face's H", "equation": "SiMe₃(NMe₂) + H* → SiC₃H₉* + C₂H₇N", "notation": "A star marks what is bound to the surface.", "method": {"slab": "The slab was cut from the bulk crystal, with two sheets of tetrahedra. Its lowest layers are held at the bulk's places, and their cut bonds are capped with H. Its top was annealed with the learned potential PET-MAD-S 1.6, and r²SCAN+rVV10 then chose among several forms. For this record DFT relaxed all but the 40 held atoms of the slab's 112 (Si₃₂H₁₆O₆₄), in a periodic cell of 12.86 by 12.86 Å at 99° (1.63 nm²) that is 25 Å high.", "dft": "Plane-wave PAW DFT, with a cutoff of 540 eV (around which the plane waves fade out), the Γ point alone, Gaussian smearing of 0.01 eV and a dipole correction. Each gas is one molecule in a box, at the same cutoff. Structures were converged on r²SCAN+rVV10's own forces, nearly always to 0.04 eV/Å, and to 0.1 unless a doubt says otherwise, by our optimiser, in which a learned potential only chooses the next point. Each energy is then a single point with a search for lower electronic states, magnetic ones included. The values in HSE06-D3(BJ), optB88-vdW, rev-vdW-DF2 and ωB97M-V are such single points on r²SCAN+rVV10's structures, and not those methods' own minima or saddles.", "form": "Its form is the product of a first reaction on the clean face: exchange of its NMe₂ with the face's O–H.", "search": "Molecules were added one at a time, from 405 starts in all, which the potential PET-MAD (PET-MAD-S 1.6, learned from r²SCAN without spin), with D3(BJ) added, relaxed and ranked. In that search each took the lowest site that was left, and the earlier ones kept theirs, though DFT may have preferred other sites at each coverage. The best were also annealed from 450 K with a second learned potential. At each listed coverage DFT took a few steps from the best few of each search, and relaxed the lowest. A lower packing may exist."}, "known_errors": ["This method's transition states missed our check against measurements: r²SCAN+rVV10 put 18 of 19, mostly of small molecules on silicon and metals, lower against the gas than experiments do, and was off by 0.38 eV on average (76% of their mean size, or 3.7 decades in a rate at 250 °C), and rev-vdW-DF2 by 0.30 eV (59%). A second check judged r²SCAN+rVV10's mean errors by pass marks that we fixed beforehand. Its measurements are mostly of small molecules, and its desorptions mostly of weakly bound ones, near 200 K. The 55 free-energy barriers to desorption from metals were 22% off, mostly too high, which passes, but is no better than guessing one value for all (rev-vdW-DF2 was 30% off, mostly too low, and misses). Without Au and Ag r²SCAN+rVV10's error is 32%, which would miss. The 31 on bare oxides and graphite were 18% off, which passes (rev-vdW-DF2 was 29% off, and misses). The 20 prefactors of desorption were 1.5 decades off, mostly too high, which only just passes, but is no better than guessing one value for all. The 16 free-energy barriers to a first reaction on metals were 26% off, mostly too low, which misses (rev-vdW-DF2 was 26% off, mostly too low, and misses). The 14 free-energy barriers to a layer's decomposition on metals were 51% off, mostly too high, which misses, and is no better than guessing one value for all (rev-vdW-DF2 was 50% off, and misses). The worst was four times too high, in a perfect layer that left its fragments no free site, and 3 more layers gave no value. The 10 chances that a precursor reacts at a collision were 4.2 decades off, too high in 8, which misses, and is no better than guessing one value for all (rev-vdW-DF2 was 4.0 decades off, too high in 8, and misses). About half of those references are our estimates from the dose that saturates a face, whereas the calculation is for its best site. The 12 chances that H₂ or CH₄ reacts at a collision with a metal were 1.6 decades off, too high in 12, which passes (rev-vdW-DF2 was 1.0 decades off, too high in 10, and passes). The 43 full layers' densities were 27% off, which misses. On metals the outcome was right for 42 of 43 molecules that react on heating, and 18 of 27 that leave whole, which misses. Another 5 of its slowest cases hadn't ended. No rate was checked for a precursor of Mo, Ru or Hf, on a native oxide, or for any precursor on a layer.", "Of 30 random early layers that were searched again, twice as hard and from another seed, 28 (nine on conductors) were compared in r²SCAN+rVV10, as the other two had since been given another form. The full layer's count changed in 10 (36%), by one molecule in seven and by two in three, so its density is rough. At the same coverage the mean energy of adding moved by 0.05 eV on average (4% of its mean size), either way. The first molecule's moved by over 0.1 eV in five, and by 0.69 eV (32%) at most.", "Every molecule takes one form, that of the first on the clean face, and counts only if it lies about as close to the face as that. Later reactions, such as further bonds to the face or cross-links, are left out, as are the barriers to adding each molecule. The cell holds a whole number of molecules, so the density comes in steps of 0.61 per nm². A real layer has disorder and gaps that so small a cell can't show.", "Energies are electronic ones, extrapolated to no smearing, with no zero-point, thermal or entropy terms and no spin–orbit coupling. They hold for this slab and coverage, and the slab's size wasn't varied for this case.", "These are calculated steps on ideal slabs, and no forecast of whether or where a film grows, even where the methods agree. A rule that we built on such steps called 22 of 50 published cases of selective deposition rightly (44%), where always saying “no selectivity” gets 25."], "coverages": {"about": "An energy of adding is the equation's, for each molecule that was added since the row before, and is negative where that is favourable. Heights are those of each molecule's top atom above the clean face's four highest heavy atoms. The hidden share and the widest opening (a circle's diameter) are of the molecules' van der Waals spheres, seen from straight above. The spacing is the mean distance to the nearest molecule's foot. Charges are Bader's, for each molecule's largest fragment. All but the energies are r²SCAN+rVV10's.", "in_order": [{"molecules": 0, "per_nm2": 0.0, "protons_on_the_face": {"O–H": 8}, "dipole_e_Å": -0.09, "levels_from_the_vacuum_eV": {"highest_filled": -8.31, "lowest_empty": -1.59}}, {"molecules": 1, "per_nm2": 0.6, "energy_of_adding_eV": {"r²SCAN+rVV10": -1.01, "rev-vdW-DF2": -0.94, "optB88-vdW": -1.08, "HSE06-D3(BJ)": -1.1, "ωB97M-V": -1.03}, "bonds_to_the_face": {"Si–O": {"for_each_molecule": 1.0, "mean_Å": 1.67}}, "heights_Å": [3.3], "spacing_Å": 12.9, "hidden_share": 0.2, "widest_opening_Å": 10.2, "charge_e": 0.88, "protons_on_the_face": {"O–H": 7}, "dipole_e_Å": 0.11, "levels_from_the_vacuum_eV": {"highest_filled": -7.34, "lowest_empty": -1.37}}, {"molecules": 2, "per_nm2": 1.2, "bonds_to_the_face": {"Si–O": {"for_each_molecule": 1.0, "mean_Å": 1.67}}, "heights_Å": [3.3, 3.3], "spacing_Å": 8.1, "hidden_share": 0.4, "widest_opening_Å": 6.4, "charge_e": 0.87, "protons_on_the_face": {"O–H": 6}, "dipole_e_Å": 0.32, "levels_from_the_vacuum_eV": {"highest_filled": -7.15, "lowest_empty": -1.13}}, {"molecules": 3, "per_nm2": 1.8, "bonds_to_the_face": {"Si–O": {"for_each_molecule": 1.0, "mean_Å": 1.67}}, "heights_Å": [3.2, 3.3, 3.5], "spacing_Å": 5.1, "hidden_share": 0.58, "widest_opening_Å": 5.7, "charge_e": 0.87, "protons_on_the_face": {"O–H": 5}, "dipole_e_Å": 0.42, "levels_from_the_vacuum_eV": {"highest_filled": -6.98, "lowest_empty": -1.01}}, {"molecules": 4, "per_nm2": 2.5, "is": "the full layer", "bonds_to_the_face": {"Si–O": {"for_each_molecule": 1.0, "mean_Å": 1.67}}, "heights_Å": [3.2, 3.3, 3.5, 3.6], "spacing_Å": 5.0, "hidden_share": 0.76, "widest_opening_Å": 2.5, "charge_e": 0.87, "protons_on_the_face": {"O–H": 4}, "dipole_e_Å": 0.52, "levels_from_the_vacuum_eV": {"highest_filled": -6.89, "lowest_empty": -0.85}}, {"molecules": 5, "per_nm2": 3.1, "is": "one more than the full layer", "bonds_to_the_face": {"Si–O": {"for_each_molecule": 1.0, "mean_Å": 1.66}}, "heights_Å": [3.1, 3.4, 3.7, 3.9, 3.9], "spacing_Å": 4.9, "hidden_share": 0.87, "widest_opening_Å": 2.1, "charge_e": 0.86, "protons_on_the_face": {"O–H": 3}, "dipole_e_Å": 0.6, "levels_from_the_vacuum_eV": {"highest_filled": -6.81, "lowest_empty": -0.71}}]}, "full_layer": {"criterion": "By our own criterion the layer is full once further molecules would each gain over 0.5 eV less than the first, on average. That is the least limit that we use.", "molecules": 4, "per_nm2": 2.5, "count_by_each_method_among_the_listed_coverages": {"r²SCAN+rVV10": 4, "rev-vdW-DF2": 4, "optB88-vdW": 4, "HSE06-D3(BJ)": 4, "ωB97M-V": 4}}, "values": [{"quantity": "the energy of adding the first molecule", "eV": {"r²SCAN+rVV10": -1.01, "rev-vdW-DF2": -0.94, "optB88-vdW": -1.08, "HSE06-D3(BJ)": -1.1, "ωB97M-V": -1.03}, "agreement": "The slab's 5 methods with dispersion agree on the sign, and span 0.16 eV, or 16% of r²SCAN+rVV10's value."}, {"quantity": "the mean energy of adding a molecule, up to the full layer", "eV": {"r²SCAN+rVV10": -0.99, "rev-vdW-DF2": -0.9, "optB88-vdW": -1.08, "HSE06-D3(BJ)": -1.06, "ωB97M-V": -1.02}, "agreement": "The slab's 5 methods with dispersion agree on the sign, and span 0.18 eV, or 18% of r²SCAN+rVV10's value."}], "structure": {"about": "The full layer as r²SCAN+rVV10 relaxed it, in Å, without the hydrogens on carbon. The vacuum lies along +z.", "cell_in_the_plane": [[12.86, 0.0], [-2.05, 12.69]], "molecules": ["Si -0.76 1.39 15.33; C 0.01 2.73 16.37; C -2.59 1.31 15.61; C 0.04 -0.26 15.60", "Si 4.81 7.65 15.33; C 6.03 6.28 15.62; C 5.21 9.13 16.38; C 3.04 7.15 15.56", "Si 9.79 8.36 15.67; C 11.54 8.85 15.29; C 9.01 9.46 16.96; C 9.84 6.61 16.31", "Si 4.11 2.12 15.78; C 3.74 3.68 16.73; C 3.49 0.65 16.74; C 5.94 1.99 15.48"], "atoms_of_the_face_that_they_are_bonded_to": "O 5.00 8.14 13.74; O -0.46 1.82 13.75; O 3.28 2.15 14.33; O 8.81 8.44 14.32"}, "run_times": ["search for a layer's packing with the learned potential PET-MAD and D3(BJ), 6 runs (125 to 190 atoms): 213 to 434 s each on 32 vCPUs (AMD EPYC).", "r²SCAN+rVV10 relaxation, with the learned potential PET-MAD choosing the steps, 3 runs (112 to 148 atoms): 15 to 76 s each on 16 vCPUs (AMD EPYC).", "r²SCAN+rVV10 single point, with a search for lower electronic states, 8 runs (112 to 172 atoms): 36 to 106 s each on 16 vCPUs (AMD EPYC, Intel Xeon).", "anneals by molecular dynamics, and relaxations with a learned potential, and not DFT, 5 runs (124 to 172 atoms): 127 to 177 s each on one shared H100.", "r²SCAN+rVV10 start of a relaxation, with the learned potential PET-MAD choosing the steps, 25 runs (124 to 172 atoms): 33 to 342 s each on 16 vCPUs (AMD EPYC, Intel Xeon).", "r²SCAN+rVV10 relaxation of a molecule in the DFT code, with the learned potential PET-MAD choosing the steps, 2 runs (10 to 22 atoms): 27 to 44 s each on 8 vCPUs (AMD EPYC).", "r²SCAN+rVV10 single point of a molecule in the DFT code, with a search for lower electronic states, 2 runs (10 to 22 atoms): 30 to 49 s each on 8 vCPUs (AMD EPYC).", "search for a layer's weakest molecule with the learned potential PET-MAD and D3(BJ) (164 atoms): 97 s on 16 vCPUs (Intel Xeon).", "rev-vdW-DF2 single point, with a search for lower electronic states, 7 runs (112 to 172 atoms): 29 to 256 s each on 16 vCPUs (AMD EPYC, Intel Xeon).", "optB88-vdW single point, with a search for lower electronic states, 7 runs (112 to 172 atoms): 72 to 150 s each on 16 vCPUs (Intel Xeon).", "HSE06-D3(BJ) single point, with a search for lower electronic states (112 atoms): 17 s on one H200.", "ωB97M-V single point, with a search for lower electronic states (112 atoms): 21 s on one H200.", "HSE06-D3(BJ) single point, with a search for lower electronic states, 6 runs (124 to 172 atoms): 334 to 719 s each on 16 vCPUs (AMD EPYC, Intel Xeon).", "ωB97M-V single point, with a search for lower electronic states, 6 runs (124 to 172 atoms): 920 to 2,006 s each on 16 vCPUs (Intel Xeon).", "rev-vdW-DF2 single point of a molecule in the DFT code, with a search for lower electronic states, 2 runs (10 to 22 atoms): 25 to 26 s each on 8 vCPUs (AMD EPYC).", "optB88-vdW single point of a molecule in the DFT code, with a search for lower electronic states, 2 runs (10 to 22 atoms): 25 s each on 8 vCPUs (AMD EPYC).", "HSE06-D3(BJ) single point of a molecule in the DFT code, with a search for lower electronic states (22 atoms): 11 s on one H200.", "ωB97M-V single point of a molecule in the DFT code, with a search for lower electronic states (22 atoms): 22 s on one H200.", "HSE06-D3(BJ) single point of a molecule in the DFT code, with a search for lower electronic states (10 atoms): 30 s on 8 vCPUs (AMD EPYC).", "ωB97M-V single point of a molecule in the DFT code, with a search for lower electronic states (10 atoms): 66 s on 8 vCPUs (AMD EPYC)."]}